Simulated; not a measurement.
{"formula": "CuAuGa2O4", "space_group": "P-6m2", "property": "point defect", "of": {"defect": "Ba on Au's site"}, "method": {"name": "r²SCAN supercell at one k-point, searched from several starting structures in PBEsol, relaxed in VASP, given its energies by single points in our DFT code, corrected for its size, and set against HSE06's band edges", "program": "VASP 6.6.1 for the supercells' structures, with our DFT code for their energies, our DFT code for the band edges and the permittivity, and pydefect 0.10.1 for the correction", "known_error": "Twenty donors' levels were 0.15 eV from measured ones on average, but the seven deeper than 0.1 eV were 0.4 off and the worst 1.4; formation energies were 0.5 eV off for Schottky and Frenkel pairs, nearly all in halides, and a like calculation of neutral oxygen vacancies was 0.8 eV off. All those tests but the oxygen vacancies' had VASP's energies for the supercells, and not our DFT code's. The cells weren't relaxed again in our DFT code, which would usually change the energies only slightly."}, "notes": ["Charges from +1 to −1 were calculated, in a supercell of 96 atoms whose images lie 10.3 Å apart. There, at one mean-value k-point, away from Γ, VASP relaxed seven defect structures with PBEsol, and then, with r²SCAN, the best at each charge that the defect held. A relaxation stops, often at its first step in the second functional, once it is predicted to gain under 4 meV more in the first or 8 meV in the second, and that gain is counted. One that runs out of steps may have up to 50 meV left. The size correction (after Kumagai and Oba) uses a static permittivity of 8.1 to 12.3 by axis.", "Only the nearest neighbours are listed, so longer bonds may be left out.", "The remaining notes are on the crystal's structure and ground state.", "r²SCAN binds monovalent Cu in oxides too weakly against divalent Cu and the metal, by about 0.1 eV for each Cu atom in our test against measurement. So it makes Cu₂O unstable against CuO and Cu, though the real one is stable.", "r²SCAN puts Cu's and Ag's filled d levels too high, so such a compound's gap is typically 0.8 to 1.5 eV too narrow, and can close."], "caution": "Some of these results are doubtful; see the notes after them.", "values": {"host_band_gap_eV": 1.49, "stable_charges": [1, 0], "further_charges_may_be_stable": true, "transition_levels": [{"charges": "+1/0", "above_valence_band_eV": 1.44, "below_conduction_band_eV": 0.05, "kind": "shallow donor"}], "formation_energy_with_fermi_level_at_valence_band_top_eV": {"+1": 1.68, "0": 3.12}, "formation_energy_with_fermi_level_in_mid_gap_eV": 2.42, "growth_for_these_energies": {"favours_the_defect": "most", "chemical_potentials_from_elements_at_0_K_eV": {"Ba": -5.52, "Au": 0.0}, "in_equilibrium_with": ["the phases into which the crystal would decompose, in its place", "elemental Au", "solid CuO from the Materials Project", "solid Ga₂O₃ from the Materials Project", "solid CuAu₂ from Alexandria", "solid BaGa₁₂O₁₉ from the Materials Project"]}}, "structure": {"cell": {"a": 2.986, "c": 11.879}, "sites": [["Cu", "1a", 0, 0, 0], ["Au", "1d", "1/3", "2/3", 0.5], ["Ga", "2i", "2/3", "1/3", 0.2402], ["O", "2g", 0, 0, 0.1556], ["O", "2h", "1/3", "2/3", 0.3236]], "relaxed_in": "r²SCAN", "starting_structure": "a calculated one from the Open Quantum Materials Database"}, "ground_state": {"method": "r²SCAN", "program": "our DFT code", "energy_above_hull_meV_per_atom": 77, "magnetic_order": "none"}, "notes_on_the_results": {"notes": ["Aligned by the mean electrostatic potential, HSE06's valence-band top lies 0.51 eV below r²SCAN's, and its conduction-band bottom 0.31 eV above r²SCAN's, whose gap is 0.67 eV with the supercell's settings. These values leave out spin–orbit coupling, which narrows the ground state's gap by 0.09 eV. Unless it is said below, a deep level stays put while those edges move, so its depth changes by that edge's shift.", "The formation energies and levels are from single points in our DFT code with r²SCAN, at the same k-point, on the structures that VASP relaxed: the perfect cell's and the defect's at a charge of +1. The elements' energies are our DFT code's too, as the chemical potentials are. The structures, the spins, the orbitals that decide which states count and the band masses are VASP's. So are r²SCAN's own gap and band edges above.", "The level (+1/0) is shallow: no deeper state of its electron was found by a search that began in PBEsol, and a hydrogen-like model with a calculated band mass of 0.46 free-electron masses binds it by roughly 0.054 eV.", "At a charge of +1, it has 2 O at 2.38 Å, where Au had 2 O at 2.10 Å.", "These energies put the crystal 77 meV per atom above its competing phases of other formulas, so it is taken as level with them, which narrows the chemical potentials' range or fixes them.", "At a charge of −1 the extra electrons spread widely from each of the search's usual starting structures that settled in PBEsol, whose conduction band lies too low. So two distorted starting structures were relaxed again at a k-point where that band lies 0.86 eV higher. None gave a settled structure with those electrons localised in the gap. A DX centre isn't ruled out.", "O₂ is taken as no richer than at 1000 K and 1 bar, and all else is at 0 K. No growth is in equilibrium with so unstable a crystal. Its own atoms' chemical potentials are on average 0.08 eV higher than those that are used, and one element's may be many times that, which would shift the formation energies, but not the levels. The supercell's shape and volume were held, and the strain around this Ba reaches its images, so the formation energies may be too high or too low."]}, "run_times": {"this_property": ["Our DFT code, r²SCAN single point (8 atoms, 128 k-points): 10 s on 4 vCPUs (Intel Xeon).", "Our DFT code, HSE06 single point with band energies (8 atoms, 243 k-points, bands at 2 k-points): 48 s on 16 vCPUs (Intel Xeon).", "Our DFT code, r²SCAN single point with band energies (8 atoms, 300 k-points, bands at 4 k-points): 9 s on 4 vCPUs (Intel Xeon).", "Our DFT code, r²SCAN DFPT Γ-point phonons, permittivity and Born charges with their ground state (8 atoms, 243 k-points, further k-points of its own for the field's response): 52 s on 16 vCPUs (Intel Xeon).", "pydefect, finite-size charge corrections, 6 runs: 2 to 3 s each on 4 vCPUs (Intel Xeon), summing to 15 s.", "Our DFT code, r²SCAN single point, 2 runs (96 atoms, 1 k-point): 50 s and 51 s (charged cell) on 4 vCPUs (Intel Xeon).", "Its runs, timed or not, include those on the perfect crystal, and any on an element, but not those behind its hull of competing phases."]}}